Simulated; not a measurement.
{"formula": "Bi2WO4(TeO3)2", "space_group": "C2/c", "property": "large polarons", "method": {"name": "r²SCAN+rVV10, by Fröhlich's model and Feynman's solution of it, from the band masses, the Born charges and the vibrations at Γ, with the response to a field in r²SCAN", "program": "dft", "known_error": "In our tests on six simple semiconductors and halides, the electrons' coupling lay within 20% of the value that follows from measurements in five (listed by Devreese, arXiv:cond-mat/0004497) and was half of it in CuCl (whose measured phonon we took from memory), and holes, edges of d or f bands and compounds of Pb, Bi or Po weren't tested."}, "notes": ["Spin–orbit coupling is left out. Where an edge is made of the levels of Bi or W or Te, other than s levels, it can change that carrier's mass severalfold, and the other values change with the mass.", "Masses are in electron masses, at the polar phonons' energy from each band edge, and α is the Fröhlich coupling. The model leaves out short-range forces, which can trap a carrier whatever its α.", "Here k is in the reciprocal vectors of the cell that is given.", "The remaining notes are on the crystal's structure and ground state.", "Without spin–orbit coupling, a wide gap in r²SCAN+rVV10 of an oxide of Bi is typically within about 10% of the measured edge of absorption.", "With spin–orbit coupling a gap in r²SCAN+rVV10 is usually too narrow, so it needn't be nearer the real one than the gap without."], "caution": "The crystal's structure or ground state is in some doubt; see the notes after the results.", "structure": {"cell": {"a": 12.478, "b": 5.584, "c": 12.224, "beta": 91.19}, "sites": [["Bi", "8f", 0.0921, 0.2443, 0.0463], ["W", "4e", 0, 0.8142, 0.25], ["Te", "8f", 0.1928, 0.2682, 0.3581], ["O", "8f", 0.0021, 0.0961, 0.8998], ["O", "8f", 0.0761, 0.3942, 0.4383], ["O", "8f", 0.1101, 0.3849, 0.7409], ["O", "8f", 0.1156, 0.1096, 0.2453], ["O", "8f", 0.2186, -0.0024, 0.4499]], "relaxed_in": "r²SCAN+rVV10", "starting_structure": "a calculated one from the Materials Project"}, "values": {"electron_frohlich_coupling": 2.79, "electron_polaron_binding_meV": 149, "electron_polaron_mass_m_e": 2.4, "hole_frohlich_coupling": 3.37, "hole_polaron_binding_meV": 182, "hole_polaron_mass_m_e": 4.0, "mean_longitudinal_polar_phonon_meV": 51}, "ground_state": {"method": "r²SCAN+rVV10", "program": "dft", "energy_above_hull_meV_per_atom": 0, "magnetic_order": "none"}, "notes_on_the_results": {"notes": ["ε∞ is 5.33 and ε₀ is 23.9, and 1/ε∞ − 1/ε₀, as a mean over directions, is 0.145. The longitudinal polar modes that screen most lie between 20 and 101 meV. One mean stands for them only roughly.", "Electrons, at the zone-boundary point k = (0.5, 0.5, 0): the conductivity mass is 1.2, and α uses ⟨√m⟩² = 1.3. Summed over the polar modes, α is 2.79, and with a mean phonon of 51 meV the length √(ħ/2mω) is 7.7 Å. The polaron is bound by 149 meV, and its mass is 2.4. With the band's anisotropy, the coupling adds to the polaron's mass, to first order, as α = 3.29 would in a round band. By direction and band, the masses run from about 0.60 to 5.2 or more, so one mass stands for them only roughly. The band is no ellipsoid, and by a rough estimate its warping could change the polaron's mass by a tenth to a fifth.", "Holes, at the zone-boundary point k = (1, 0, 0): the conductivity mass is 1.8, and α uses ⟨√m⟩² = 1.8. Summed over the polar modes, α is 3.37, and with a mean phonon of 51 meV the length √(ħ/2mω) is 6.4 Å. The polaron is bound by 182 meV, and its mass is 4.0. Another valley at a point near k = (0.33, 0.49, −0.25), 0.13 eV further from the gap, is left out.", "Each band within 0.12 eV of an edge is calculated out to 0.4 Å⁻¹ from it, and interpolated smoothly between the calculated directions. The conductivity mass is from the carriers' mean squared speed in those bands, by Boltzmann's weights. Their kT is set to two fifths of the phonons' energy, so that a parabolic band's current would be carried at that energy.", "For the coupling and the range of masses, a band is taken as a parabola in each direction, which understates α and the polaron's mass where it flattens further out. Where it doesn't reach the phonons' energy, the parabola is fitted where it comes nearest to that, and is rough. In the coupling, a split-off band counts by its Boltzmann factor at 300 K, or is left out if it's over 0.04 eV away and flat in some direction. A polaron's mass is the conductivity mass times the factor that Feynman's whole solution gives for the ellipsoid that best fits its band.", "The remaining notes are on the crystal's structure and ground state.", "The ground state's band edges weren't searched for again with spin–orbit coupling, so its gap with that may be too wide."]}, "run_times": {"this_property": ["r²SCAN+rVV10 finite-difference Γ-point phonons with their ground state (30 atoms, 24 k-points): 11 min on 16 vCPUs (Intel Xeon).", "r²SCAN DFPT permittivity and Born charges with their ground state (30 atoms, 24 k-points, further k-points of its own for the field's response): 24 s on 16 vCPUs (AMD EPYC).", "r²SCAN+rVV10 single point with band energies, 5 runs (30 atoms, 24 k-points): from 11 s (bands at 15 k-points) to 1.8 min (bands at 189 k-points) on 16 vCPUs (Intel Xeon), summing to 3.3 min.", "r²SCAN+rVV10 single point with band energies (30 atoms, 24 k-points, bands at 190 k-points): 50 s on 16 vCPUs (Intel Xeon).", "Together these used 4.0 vCPU-hours."]}}